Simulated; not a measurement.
{"formula": "LiCePu2S4", "space_group": "P2/m", "property": "orbital make-up of the electronic states", "method": {"name": "r²SCAN, with Löwdin's projections of the states", "program": "our DFT code", "known_error": "In our tests on 61 crystals, our DFT code and VASP agreed within 0.05 eV on a centre and 1 point on a share nine times in ten, but another choice of orbitals often changes a share by 10 to 60% of itself, and typically moves a centre by 0.1 eV, or by 0.3 for an early metal's d and 0.7 for a metal's p."}, "notes": ["Our DFT code projects the states on free atoms' orbitals, made orthogonal by Löwdin's method, and our own script averages over energy, so counts and shares are approximate.", "A shell's centre is the mean energy of the middle 80% of its filled states, over all its element's atoms, and its marks are the means around their 10% and 90% points. Its count includes its share of the bonds, so a formally empty shell has one too.", "Energies are from the Fermi level, and states are counted down to −12 eV, or −17 for Ce 5d, Pu 6d and S 3p. A shell may have gaps between its marks, so its centre is a mean and needn't be a level. Weight in a distant band can pull a mark far out, and the centre too.", "In reality the 5f states of Pu are much changed by spin–orbit coupling and by correlation, which are left out, so their figures are only a rough guide.", "Densities of states are of both spins, and are converged to about 5%, except beside narrow peaks and in dips. Those at the Fermi level are averaged over about 0.1 eV, so beside a steep edge they take in its tail.", "The rest of the states lies in shells that aren't named, such as most elements' outer s, or in no orbital, as between the atoms. Most metals' empty p shells aren't projected on, so their neighbours' counts and shares take in part of that weight.", "The d shells of Ce and Pu are wide enough to take in part of the neighbours' states, so their weight in the filled states and at the Fermi level can be too high.", "These states are calculated without spin–orbit coupling, which would split Ce 4f.", "The remaining notes are on the crystal's structure and ground state.", "r²SCAN leaves the 4f electron of trivalent Ce at the Fermi level, which can make an insulator a metal. A partly filled 4f shell has several states in r²SCAN, and a calculation can end in one that is up to 0.1 eV per atom above the lowest.", "A partly filled 5f shell has several states in r²SCAN, and a calculation can end in one that is up to 0.1 eV per atom above the lowest, with another gap and another ranking of the magnetic orders. In our tests, r²SCAN's volumes for metals with moments on plutonium ran from 6% too small to 10% too large.", "The ground state's moments on plutonium are the spins alone, without the orbital moments that spin–orbit coupling brings. The real moments on plutonium, and their order, may be quite different, and in many such metals they vanish.", "DFT can miss strong correlation in the 5f bands of plutonium, so the real states at the Fermi level may be quite different.", "r²SCAN can give a metal moments that are too large, or that the real one lacks, and can choose the wrong order."], "caution": "The crystal's structure or ground state is in some doubt; see the notes after the results.", "values": {"filled_shells": {"Ce 5d": {"electrons_per_atom": 2.0, "centre_eV": null, "lower_mark_eV": null, "upper_mark_eV": -0.7}, "Ce 4f": {"electrons_per_atom": 1.2, "centre_eV": -0.59, "lower_mark_eV": -2.9, "upper_mark_eV": -0.3}, "Pu 6d": {"electrons_per_atom": 2.1, "centre_eV": null, "lower_mark_eV": null, "upper_mark_eV": -0.7}, "Pu 5f": {"electrons_per_atom": 5.5, "centre_eV": -1.07, "lower_mark_eV": -2.3, "upper_mark_eV": -0.4}, "S 3p": {"electrons_per_atom": 4.5, "centre_eV": -4.24, "lower_mark_eV": -5.4, "upper_mark_eV": -3.3}}, "states_at_the_fermi_level_per_eV_per_atom": 0.47, "mean_states_per_eV_per_atom_in_ranges_from_the_fermi_level": {"−1.5 to 0 eV": 0.97, "−0.3 to 0 eV": 0.3, "0 to 0.3 eV": 1.22, "0 to 1.5 eV": 1.25}, "shares_at_the_fermi_level_percent": {"Pu 5f": 71, "Pu 6d": 9, "Ce 4f": 7, "Ce 5d": 7, "S 3p": 5, "the rest": 2}, "states_at_the_fermi_level_per_eV_per_atom_of_its_element": {"Ce 5d": 0.25, "Ce 4f": 0.25, "Pu 6d": 0.17, "Pu 5f": 1.34, "S 3p": 0.044}}, "structure": {"cell": {"a": 7.026, "b": 3.997, "c": 6.842, "beta": 109.05}, "sites": [["Li", "1a", 0, 0, 0], ["Ce", "1f", 0, 0.5, 0.5], ["Pu", "1e", 0.5, 0.5, 0], ["Pu", "1g", 0.5, 0, 0.5], ["S", "2m", 0.2511, 0, 0.7577], ["S", "2n", 0.2473, 0.5, 0.2447]], "relaxed_in": "r²SCAN", "starting_structure": "a calculated one from the Alexandria database"}, "ground_state": {"method": "r²SCAN", "program": "our DFT code", "energy_above_hull_meV_per_atom": 42, "magnetic_order": "antiferromagnetic"}, "notes_on_the_results": {"notes": ["Part of Ce 5d lies far down, among the s bands, which pull its lower mark down to −11.3 eV, and can pull its centre too, which comes out at −4.24 eV, so neither is given as a value.", "Part of Pu 6d lies far down, among the s bands, which pull its lower mark down to −13.7 eV, and can pull its centre too, which comes out at −5.07 eV, so neither is given as a value.", "Within 1.5 eV of the Fermi level the density of states, per eV and atom and averaged over about 0.1 eV, is highest (2.49) at +1.40 eV. Within 1.5 eV of the Fermi level it is lowest (0.28) at −0.15 eV.", "The remaining notes are on the crystal's structure and ground state.", "In its magnetic order, a distortion shifts atoms by up to 0.02 Å, which is averaged out in the structure that is given.", "Spin–orbit coupling takes the ground state's density of states at the Fermi level from 0.47 to 0.70 per eV per atom. So large a change may come from a sharp peak, and is then unreliable."]}, "run_times": {"this_property": ["Our DFT code, r²SCAN single point with density of states (16 atoms, 162 k-points, 850-point k-mesh for the density of states, spin-polarised): 8.8 min on 16 vCPUs (Intel Xeon)."]}}